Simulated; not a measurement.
{"defect": "interstitial Zn", "place": "5.9 Å into the amorphous HfO₂ from interface 1, amorphous InGaZn₄O₇ under amorphous HfO₂", "stack": "amorphous HfO₂ on amorphous InGaZn₄O₇", "series": ["interstitial Zn in a stack of amorphous HfO₂ on amorphous InGaZn₄O₇, by its depth at interface 2, amorphous InGaZn₄O₇ over amorphous HfO₂"], "model": "The clean cell has 263 atoms and is 11.0 × 11.0 Å in the plane. It repeats 14 Å of amorphous InGaZn₄O₇ and 12 Å of amorphous HfO₂, with no vacuum. The periodic stack has 14 Å of amorphous InGaZn₄O₇ and 12 Å of amorphous HfO₂, with two abrupt interfaces and no hydrogen. Both glasses were melted and quenched together, with walls to keep their cations from mixing, on the learned potential NEP89, and then annealed on the learned potential PET-MAD, while a restraint kept the layers from polarising along the normal. This one was chosen from 10 that r²SCAN relaxed, by their energies, gaps, built-in fields and odd coordinations. r²SCAN aged it by keeping whichever of 560 local disturbances lowered it, and relaxed its atoms and its period at a fixed area. It is one model of many possible local structures.", "method": "Plane-wave PAW DFT in our DFT code, with waves that fade out about a cutoff of 510 eV and end at 561, the one k-point (¼, ¼, ¼) and 0.01 eV of Gaussian smearing. The meta-GGA r²SCAN and the screened hybrid HSE06 each relaxed all the atoms, at a fixed lattice. The learned potential PET-MAD, which knows no charge, relaxed 72 starts near this site and proposed 19 forms. Rough neutral single points, and then the relaxed states' orbitals, suggested which charges could be stable with the Fermi level between about -0.1 and 4.1 eV on HSE06's scale below. No charge past ±4 was tried, nor past ±2 in a cell that differs from the clean one only by an O atom or an added H. r²SCAN relaxed the likeliest forms, and some that were built by rule, with the charge +2, +1 or 0. In each charge that it held, it also relaxed any new form among the lowest two that another learned potential found from those forms and 32 or more distortions. That search had two rounds, whose starts and forms are counted together, repeats included. The second had more and other distortions, and handed up to twice as many forms to r²SCAN. HSE06 relaxed the lowest of them and further starts, with the charge +2 or +1. Each charge's lowest state was then solved again, in every functional, with a free spin and a search for lower electronic states. A charge counts only if it stays at the defect. Its periodic images are removed by this study's own solution of Komsa and Pasquarello's model, with a Gaussian charge and a fitted dipole between layers of calculated permittivity, lined up at the far atoms. As a check, HSE06 relaxed each state again in a cell of twice the area, without that search. A layer's band edges are calculated apart, in the same functional on a k-mesh, and lined up by the potential at its inner atoms. They are the bulk material's, and lack a thin layer's confinement, though a monolayer's are those of the lone sheet. A crystal's have r²SCAN's shift from spin–orbit coupling, which nothing else has, and a glass's lie in the tails of its bands. No energy has vibrations or temperature.", "known_errors": "Against 10 measured levels of dangling bonds at Si and SiC under SiO₂, HSE06 was 0.58 eV off on average (28% of the gap). That failed our check, as it did no better between like cases than predicting no change. On Si its +1/0 levels were on average 0.31 eV too low (28%), and its 0/−1 levels 0.13 eV too high (12%). On SiC those of a C adatom over a second-layer C, which may not be the measured centre, were 2.01 eV too high (62%). Against 46 measured levels of main-group defects in bulk crystals, placed in the middle of such stacks' channels, HSE06 gave a value for 43, and was 0.13 eV off on average (7% of the gap). That missed our marks, but beat predicting no change between like cases. Against 24 measured levels of transition metals placed likewise, HSE06 was 0.18 eV off on average (13% of the gap). That passed our check. Against 9 measured levels in insulators, which are less surely assigned, HSE06 gave a value for 7, and was 0.54 eV off on average (8% of the insulator's calculated gap), mostly too low. That missed our marks, but beat predicting no change between like cases. Against 36 measured valence offsets at insulators, HSE06 was 0.73 eV off on average (36% of their size), mostly too low. That missed our marks, but beat predicting no change between like cases. HSE06's isotropic hyperfine couplings were a median of 22% from 9 measured ones. That missed our marks, but beat predicting no change between like cases. A 4×4 k-mesh moved r²SCAN's formation energies of seven defects by up to 0.03 eV (about 1%) in a stack on Si that is 12 Å wide, and a Si vacancy's by 0.18 eV (about 5%) in one of 11 Å. The search for forms had one round unless the method says two, and it can miss a lower one, above all in a glass. After one round, a harder search put some charge over 0.1 eV lower in r²SCAN in 18 of 70 random defects, by 0.55 eV on average (19% of those formation energies) and up to 1.3. After two, a third round did so in 8 of 50 others, by 0.47 eV on average (23% of those formation energies) and up to 1.0. A state with fewer than two unpaired electrons had our DFT code's light search for lower electronic states, and its standard one lowered none of 180 such states. In 139 defects, VASP's r²SCAN levels on the same structures differed by 0.02 eV on average (0.8% of the first layer's HSE06 gap).", "notes": ["In HSE06 these atoms have left their sites in the clean stack, by up to 1.6 Å: in charge +2, Hf153. The energies and levels of such a charge include that rearrangement.", "A cell of twice the area moves HSE06's energy of charge +2 by +0.33 eV, so the values aren't converged to better than that.", "None of the other charges that were tried gave HSE06 a deep level in that range. This cell can't show a shallow level.", "The defect may have further levels in its own layer's wider gap, since a charge whose orbital lies in the bands of amorphous InGaZn₄O₇ can't be kept on it here.", "In HSE06 the valence band of amorphous HfO₂ reaches into the gap of amorphous InGaZn₄O₇, to 0.13 eV, so a level or a Fermi level under that lies in that band."], "conventions": "Edges, levels and orbitals count from each functional's own valence edge of amorphous InGaZn₄O₇, where that layer comes nearest to the defect. A formation energy has the Fermi level there, and exchanges atoms with hcp Zn. A solid element has its r²SCAN structure, a dense k-mesh, and no spin unless it's Cr, Mn, Fe, Co or Ni. A hybrid's energy for a metal is a doubtful zero, as the program often warned there of an unstable state, and its search lowered Co and Ni by 0.1 to 0.3 eV an atom. Atoms keep their numbers in the clean stack. The near atoms' places count from the defect's centre, with z across the layers. Each is at its periodic image nearest that, so a bond may cross the cell's edge. An IAO charge is an atom's charge in our DFT code's intrinsic atomic orbitals.", "band_edges_eV": {"HSE06": {"amorphous InGaZn₄O₇": {"valence": 0.0, "conduction": 2.47}, "amorphous HfO₂": {"valence": 0.13, "conduction": 5.68}}, "HISS": {"amorphous InGaZn₄O₇": {"valence": 0.0, "conduction": 3.4}, "amorphous HfO₂": {"valence": 0.15, "conduction": 6.51}}, "TASK": {"amorphous InGaZn₄O₇": {"valence": 0.0, "conduction": 2.25}, "amorphous HfO₂": {"valence": -0.04, "conduction": 5.27}}, "r²SCAN": {"amorphous InGaZn₄O₇": {"valence": 0.0, "conduction": 1.32}, "amorphous HfO₂": {"valence": 0.01, "conduction": 4.45}}}, "lowest held charges as the Fermi level rises through the gap of amorphous InGaZn₄O₇": {"HSE06": ["+2"], "HISS": ["+2"], "TASK": ["+2"], "r²SCAN": ["+2"]}, "charge_states": [{"charge": "+2", "formation_energy_eV": {"HSE06": -4.96, "HISS": -6.21, "r²SCAN": -3.25}, "in_HSE06": {"net_spin_moment_mu_B": 0, "atoms": [{"atom": "Zn264", "bonds_angstrom": {"O194": 1.926, "O200": 2.05, "O139": 2.063, "O115": 2.079, "O184": 2.154}, "iao_charge": 1.53}, {"atom": "Zn37", "bonds_angstrom": {"O117": 1.978, "O137": 1.994, "O220": 2.027, "O127": 2.031}, "bond_angles_degrees": [102.4, 102.8, 103.4, 110.1, 112.9, 122.9], "iao_charge": 1.49, "iao_charge_in_the_clean_stack": 1.5}, {"atom": "O210", "bonds_angstrom": {"Hf175": 1.96, "Hf182": 2.148, "Hf158": 2.243}, "bond_angles_degrees": [92.9, 103.3, 146.9], "iao_charge": -0.78, "iao_charge_in_the_clean_stack": -0.84}, {"atom": "Zn54", "bonds_angstrom": {"O260": 1.922, "O99": 1.963, "O255": 2.071, "O69": 2.193}, "bond_angles_degrees": [74.7, 80.1, 82.9, 86.0, 117.5, 155.5], "iao_charge": 1.52, "iao_charge_in_the_clean_stack": 1.54}, {"atom": "O206", "bonds_angstrom": {"Hf160": 2.102, "Hf144": 2.143, "Hf177": 2.172}, "bond_angles_degrees": [97.9, 124.9, 132.3], "iao_charge": -0.84, "iao_charge_in_the_clean_stack": -0.89}, {"atom": "O70", "bonds_angstrom": {"Hf153": 2.011, "Hf177": 2.029, "Hf151": 2.045}, "bond_angles_degrees": [95.9, 106.9, 114.9], "iao_charge": -0.7, "iao_charge_in_the_clean_stack": -0.83}, {"atom": "Hf157", "bonds_angstrom": {"O113": 2.073, "O232": 2.089, "O184": 2.102, "O250": 2.104, "O218": 2.147, "O228": 2.261, "O115": 2.293}, "iao_charge": 1.5, "iao_charge_in_the_clean_stack": 1.53}, {"atom": "O115", "bonds_angstrom": {"Zn264": 2.079, "Hf153": 2.189, "Hf177": 2.282, "Hf157": 2.293}, "bond_angles_degrees": [82.8, 92.2, 92.4, 93.1, 93.9, 172.6], "iao_charge": -0.93, "iao_charge_in_the_clean_stack": -0.75}], "new_bonds_angstrom": {"O115–Hf177": 2.28, "O115–Zn264": 2.08, "O139–Zn264": 2.06, "Hf151–O231": 2.16, "Hf153–O211": 2.21, "Hf153–O255": 2.11, "Hf158–O210": 2.24, "Hf171–O227": 2.62, "O184–Zn264": 2.15, "O194–Zn264": 1.93, "O200–Zn264": 2.05}, "broken_bonds_angstrom": {"Zn37–O210": 3.14, "Zn54–O206": 2.48, "O70–Hf157": 2.84, "O115–Hf172": 3.43, "Hf153–O194": 3.53, "Hf153–O200": 3.97}, "largest_move_of_a_host_atom_angstrom": {"within 5 Å": 1.63, "beyond": 0.69}, "included_correction_for_periodic_images_eV": 0.05, "near_atoms_angstrom": {"Zn264": [0.0, 0.0, 0.0], "O194": [1.65, -0.98, 0.08], "O200": [0.87, 1.83, 0.29], "O139": [0.13, 0.68, -1.94], "O115": [-1.69, 0.54, 1.09], "O184": [-1.1, -1.75, 0.59], "O77": [0.05, -1.82, -1.88], "Hf153": [-0.92, -0.94, 2.5], "Hf158": [2.0, -0.66, -1.98], "Hf172": [-0.31, 2.59, -1.29], "O69": [0.26, 0.78, 2.93], "Hf157": [-2.99, -1.02, 0.02], "O250": [-2.68, -0.02, -1.8], "Hf168": [-1.3, -0.83, -3.04], "Hf144": [0.13, 2.71, 2.06], "Hf164": [-0.72, -3.35, -0.68], "O196": [3.25, 0.85, -1.05], "O218": [-2.59, -2.7, -1.25], "O70": [-2.89, -0.74, 2.85], "O113": [-4.23, 0.46, 0.78], "Hf177": [-3.36, 1.2, 2.5], "O206": [-1.79, 2.62, 3.01], "O210": [1.7, -1.57, -4.01], "O255": [-0.81, -0.88, 4.61], "O232": [-3.9, -2.52, 1.15], "Zn54": [-0.83, 1.19, 4.79], "O228": [-4.93, -1.47, -1.05], "Hf182": [2.26, -3.53, -3.32], "O260": [-2.74, 0.93, 4.78], "Hf175": [2.08, -0.09, -5.23], "O99": [0.99, 1.01, 5.5], "Hf151": [-2.81, -1.26, 4.82], "Hf160": [-3.0, 4.09, 3.89], "O117": [3.04, -3.87, -5.28], "O220": [1.94, -1.09, -7.14], "O127": [0.13, -3.86, -6.42], "Zn37": [1.98, -3.08, -6.74], "O137": [2.59, -4.09, -8.35]}}, "change of HSE06's formation energy in a cell of twice the area, eV": 0.33, "higher_forms_without_the_electronic_search": {"HSE06": [{"eV_higher": 0.09, "net_spin_moment_mu_B": 0, "new_bonds_angstrom": {"O72–Zn264": 2.2, "O94–Hf153": 2.48, "O133–Hf144": 2.37, "Hf158–O200": 2.35, "Hf179–O198": 2.49, "O194–Zn264": 1.99, "O213–Zn264": 1.86, "O233–Zn264": 2.03, "O258–Zn264": 1.95}, "broken_bonds_angstrom": {"O70–Hf153": 3.03, "O119–Hf171": 3.12, "Hf144–O200": 3.53, "Hf164–O233": 2.93}}], "r²SCAN": [{"eV_higher": 0.07, "net_spin_moment_mu_B": 0, "new_bonds_angstrom": {"O72–Zn264": 2.21, "O94–Hf153": 2.49, "O133–Hf144": 2.37, "Hf158–O200": 2.36, "Hf179–O198": 2.49, "O194–Zn264": 2.0, "O213–Zn264": 1.86, "O233–Zn264": 2.03, "O258–Zn264": 1.95}, "broken_bonds_angstrom": {"O70–Hf153": 3.01, "O119–Hf171": 3.11, "Hf144–O200": 3.52, "Hf164–O233": 2.9}}, {"eV_higher": 0.39, "net_spin_moment_mu_B": 0, "new_bonds_angstrom": {"O72–Zn264": 2.07, "O77–Zn264": 2.19, "O94–Hf153": 2.55, "O133–Hf144": 2.45, "Hf158–O210": 2.31, "Hf171–O202": 2.74, "Hf179–O198": 2.55, "O194–Zn264": 1.95, "O213–Zn264": 1.93, "O233–Zn264": 2.06, "O258–Zn264": 2.07}, "broken_bonds_angstrom": {"Zn37–O210": 3.14, "O70–Hf153": 3.02, "O119–Hf171": 3.13, "Hf144–O200": 3.13, "Hf164–O233": 3.09}}]}}], "charges_tried_and_not_held": {"HSE06": {"+1": "an electron lay in the stack's own empty states, wholly or in part"}, "r²SCAN": {"+1": "an electron lay in the stack's own empty states, wholly or in part", "0": "an electron lay in the stack's own empty states, wholly or in part"}}, "agreement_of_the_functionals": {"formation_energies_of_one_sign": "1 of 1"}, "run_times": ["r²SCAN relaxation in our DFT code, 7 runs (263 to 264 atoms): 108 to 612 s each on 16 vCPUs (AMD EPYC, Intel Xeon, Intel Xeon 6975P-C, Intel Xeon Platinum 8375C).", "search of the defect's forms with the learned potential PET-MAD, 2 runs (264 atoms): 582 to 600 s each on 16 vCPUs (AMD EPYC).", "r²SCAN single point with a search for lower states in our DFT code, 2 runs (263 to 264 atoms): 173 to 714 s each on 32 vCPUs (AMD EPYC, Intel Xeon).", "r²SCAN rough single points on the proposed forms in our DFT code, 4 runs (264 atoms): 93 to 218 s each on 16 vCPUs (AMD EPYC, Intel Xeon).", "relaxations with a learned potential, and not DFT, 2 runs (264 atoms): 6 to 19 s each on one shared H100.", "r²SCAN relaxation in our DFT code, 3 runs (263 to 264 atoms): 15 to 18 s each on one H100.", "HSE06 relaxation in our DFT code, 2 runs (263 to 526 atoms): 42 to 44 s each on one H200.", "HSE06 single point with a search for lower states in our DFT code (263 atoms): 1,211 s on 32 vCPUs (AMD EPYC).", "HSE06 relaxation in our DFT code, 4 runs (264 to 527 atoms): 24 to 81 s each on one H100.", "HSE06 single point with a search for lower states in our DFT code (264 atoms): 62 s on one H100.", "HISS single point with a search for lower states in our DFT code (264 atoms): 89 s on one H100.", "HISS single point with a search for lower states in our DFT code (263 atoms): 1,617 s on 32 vCPUs (AMD EPYC).", "TASK single point with a search for lower states in our DFT code (264 atoms): 19 s on one H100.", "TASK single point with a search for lower states in our DFT code (263 atoms): 174 s on 32 vCPUs (AMD EPYC)."]}